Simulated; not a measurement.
{"formula": "TlPb2Cl5", "space_group": "P2_1/c", "property": "Bader charges", "method": {"name": "r²SCAN+rVV10, with Bader's analysis of the density", "program": "our DFT code", "known_error": "In our tests on over 100 crystals, our DFT code's and VASP's mean charges of an element differed by 0.01 e in the median, and by about 0.3 e at most, in perchlorates, where our DFT code's match a calculation with all the electrons."}, "notes": ["A Bader charge is not an oxidation state: in a salt it's usually smaller, and in an alloy it also counts how the atoms share the space.", "Our own script averages the atoms' charges, and gives any maximum of the density on a bond between two like atoms of a non-metal or metalloid to those atoms.", "The values leave out spin–orbit coupling.", "The remaining notes are on the crystal's structure and ground state.", "Without spin–orbit coupling, the gap in r²SCAN+rVV10 of a halide of Tl or Pb is typically about 10% too narrow.", "With spin–orbit coupling a gap in r²SCAN+rVV10 is usually too narrow, so it needn't be nearer the real one than the gap without."], "caution": "The crystal's structure or ground state is in some doubt; see the notes after the results.", "values": {"mean_charges_e": {"Tl": 0.77, "Pb": 1.35, "Cl": -0.69}, "mean_basin_volumes_Å3": {"Tl": 29.7, "Pb": 22.9, "Cl": 28.3}}, "structure": {"cell": {"a": 8.915, "b": 7.851, "c": 12.4, "beta": 90.19}, "sites": [["Tl", "4e", 0.0109, 0.0526, 0.1666], ["Pb", "4e", 0.2464, 0.569, 0.0069], ["Pb", "4e", 0.495, 0.5167, 0.3244], ["Cl", "4e", 0.0422, 0.1777, 0.4167], ["Cl", "4e", 0.2692, 0.6868, 0.7766], ["Cl", "4e", 0.2763, 0.1556, 0.6886], ["Cl", "4e", 0.2787, 0.5389, 0.5011], ["Cl", "4e", 0.4572, 0.167, 0.4041]], "relaxed_in": "r²SCAN+rVV10", "starting_structure": "a calculated one from the Materials Project"}, "ground_state": {"method": "r²SCAN+rVV10", "program": "our DFT code", "energy_above_hull_meV_per_atom": 0, "magnetic_order": "none"}, "notes_on_the_results": {"notes": ["The remaining notes are on the crystal's structure and ground state.", "The ground state's band edges weren't searched for again with spin–orbit coupling, so its gap with that may be too wide."]}, "run_times": {"this_property": ["Our DFT code, r²SCAN+rVV10 single point with Bader charges (32 atoms, 48 k-points): 31 s on 16 vCPUs (AMD EPYC)."]}}